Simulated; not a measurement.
{"formula": "UPt4Au", "space_group": "F-43m", "property": "surface energy and work function", "of": {"face": "(1 1 0)", "termination": "half a plane of Pt, with UPt2Au at 1.33 Å beneath it as cut"}, "method": {"name": "r²SCAN on a slab", "program": "dft", "known_error": "In our r²SCAN tests on four faces of Fe and Ni, work functions were 0.25 to 1.0 eV too low, and Fe's mean surface energy matched measurement; other magnets' are untested."}, "notes": ["The slab was started in the crystal's magnetic order, and no other was tried at the face.", "Its f electrons can settle in other orbitals than the crystal's, which isn't checked directly. In our tests that moved a metal's surface energy by about 0.1 J/m², and made an oxide's far too high.", "The surface stress is rough: in our test on one face of a metal, it went from 0.8 to 1.9 N/m with the mesh and the thickness.", "The moments are sizes, for each element's outermost atoms, however deep those lie. Each is within a sphere whose radius is about 0.4 of its atom's shortest bond, so a change in that bond at the face changes the value by that alone.", "The cut leaves half of one plane on each side, and a face that ends in a whole plane can have very different values.", "The cut breaks 17.4 Pt–Au (3.12 to 3.13 Å), 17.4 U–Pt (3.10 to 3.17 Å), 14.9 Pt–Pt (2.65 to 2.68 Å) and 5.0 U–Au (3.27 Å) bonds per nm², for the two new faces together.", "The slab is bare and stoichiometric. A learned potential (PET-OMat) chose its cut and starting positions, from which r²SCAN relaxed it. A reconstruction may have been missed, and no other thickness was tried.", "The values leave out spin–orbit coupling.", "The remaining notes are on the crystal's structure and ground state.", "A partly filled 5f shell has several states in r²SCAN, and a calculation can end in one that is up to 0.1 eV per atom above the lowest, with another gap and another ranking of the magnetic orders. In our tests, r²SCAN's volumes for metals with moments on uranium ran from 4% too small to 7% too large.", "DFT can miss strong correlation in the 5f bands of uranium, so the real states at the Fermi level may be quite different.", "r²SCAN can give a metal moments that are too large, or that the real one lacks, and can choose the wrong order."], "caution": "Some of these results are doubtful; see the notes after them.", "structure": {"cell": {"a": 7.54}, "sites": [["U", "4a", 0, 0, 0], ["Pt", "16e", 0.6245, 0.6245, 0.6245], ["Au", "4c", 0.25, 0.25, 0.25]], "relaxed_in": "r²SCAN", "starting_structure": "a calculated one from the Materials Project", "slab": {"atoms": 48, "thickness_A": 10.6, "surface_cell": {"a": 9.22, "b": 9.27, "gamma": 70.6}}}, "values": {"surface_energy_J_per_m2": 1.69, "work_function_eV": 4.58, "tensile_surface_stress_averaged_over_directions_N_per_m": 1.8, "outer_atoms_move_out_from_slab_middle_A": {"Pt": -0.36}, "moment_within_spheres_of_topmost_atoms_μB": {"U": 1.94}, "their_moment_within_spheres_in_the_crystal_μB": {"U": 1.98}}, "ground_state": {"method": "r²SCAN", "program": "dft", "energy_above_hull_meV_per_atom": 0, "magnetic_order": "antiferromagnetic"}, "notes_on_the_results": {"notes": ["Those differ slightly, which adds to the error of any difference between the runs, and can by itself fail a check.", "Another cut of this face gives 1.71 J/m², as the mean of its two sides.", "The remaining notes are on the crystal's structure and ground state.", "The ground state's moments on uranium are the spins alone, without the orbital moments that spin–orbit coupling brings. The real moments on uranium, and their order, may be quite different, and in many such metals they vanish.", "In its magnetic order, a distortion strains the crystal by up to 0.4% and shifts atoms by up to 0.03 Å, which is averaged out in the structure that is given.", "Spin–orbit coupling takes the ground state's density of states at the Fermi level from 0.52 to 0.65 per eV per atom."]}, "run_times": {"this_property": ["The learned potential PET-OMat, first guess at the structure, which DFT may not use (12 atoms): 7 s on 4 vCPUs (AMD EPYC).", "The learned potential PET-OMat, screening and relaxations of candidate slabs, 3 runs (at most 96 atoms): from 66 s (1 face) to 4.0 min (7 faces) on 16 vCPUs, summing to 6.3 min.", "r²SCAN relaxation in a fixed cell (24 atoms, 49 k-points, spin-polarised, cell with vacuum, 3 steps): 8.3 min on 16 vCPUs (AMD EPYC).", "r²SCAN single point (24 atoms, 121 k-points, spin-polarised, cell with vacuum): 5.3 min on 32 vCPUs (AMD EPYC).", "r²SCAN single point, 5 runs (spin-polarised): from 2.2 min (12 atoms, 968 k-points) to 20 min (48 atoms, 36 k-points, cell with vacuum) on 16 vCPUs (AMD EPYC), summing to 58 min.", "r²SCAN single point, 2 runs (72 atoms, 36 k-points, spin-polarised, cell with vacuum): 24 to 60 min each on 32 vCPUs.", "r²SCAN relaxation in a fixed cell, with its SCF unconverged, 3 runs (28 k-points, spin-polarised, cell with vacuum): from 56 min (36 atoms, 3 steps) to 1.8 h (48 atoms) on 16 vCPUs (AMD EPYC), summing to 3.7 h.", "r²SCAN relaxation in a fixed cell, out of memory (48 atoms, 28 k-points, spin-polarised, cell with vacuum): 6 s on 32 vCPUs (AMD EPYC).", "r²SCAN relaxation in a fixed cell, unfinished (36 atoms, 28 k-points, spin-polarised, cell with vacuum): 5.0 h on 32 vCPUs (AMD EPYC).", "r²SCAN relaxation in a fixed cell, 2 runs (72 atoms, 16 k-points, spin-polarised, cell with vacuum, 5 steps): 7.8 to 29 min each on 32 vCPUs (AMD EPYC).", "r²SCAN relaxation in a fixed cell, 2 runs (48 atoms, 16 k-points, spin-polarised, cell with vacuum): 13 min (11 steps) and 14 min (6 steps) on 16 vCPUs (AMD EPYC).", "Together these used 314 vCPU-hours.", "These runs were for 7 cuts of its faces together."]}}